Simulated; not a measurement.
{"material": "amorphous SiO₂/largely crystalline HfO₂ with an oxide layer of 50% In and 50% Li, at 3.6×10¹⁴ cations/cm²", "family": "thinner and thicker dipole layers between amorphous silica and largely crystalline hafnia", "design": {"dopant": "Li", "codopant": "In", "share": 50, "cations": 4}, "added_cations_1e14_per_cm2": {"In": 1.81, "Li": 1.81}, "method": "Learned potentials made this structure. NEP89 quenched the two films, and PET-MAD relaxed them, and then, with every mass set to 25 u, melted the middle of the stack at 5000 K, held it at 3200 K for 4.5 ps, cooled it to 1400 K in 9 ps and then to 100 K, and relaxed it. r²SCAN at 500 eV (PAW, Γ point, dipole correction) then relaxed it for up to 12 steps, towards 0.12 eV/Å. Atoms tagged 0 stayed where the potentials put them, and those tagged 2 moved as one body. The undoped stacks' and crystalline oxides' values were calculated beforehand in the DFT code, with the same PAW files. A threshold shift is the vacuum step of a blank, which is the same stack with a layer of HfO₂, less this stack's. The blank's layer has as many cations as this one. What HSE06 adds to the blank is taken from a blank with eight. No cell was tested for whether bonds still join the silica to the hafnia.", "check_against_measurements": "At this dose the method failed its check. With La, Al and Y, mean shifts from the blank were 0.165 V off, where predicting no shift gives 0.166, though the three came out in the measured order. From the stack with no layer, which wasn't the check's zero, they were 0.05 V off. The measured values were interpolated or scaled from other doses, and the other elements and quantities are unchecked at this one. No measured shift was compared for In. No measured shift was compared for Li.", "limits": "There is no silicon channel, gate metal or fixed charge, and the layer was put at the interface by hand. The potentials have no explicit long-range electrostatics. PET-MAD's energies favour large dipoles more than r²SCAN's do, so it probably exaggerates differences between layers. The slab's free faces can set its gap. The melt's height is fixed by an assumed volume for each oxide, which the added thickness mostly repeats.", "note": "This is one small glass. Its step scatters from glass to glass by 0.6 to 1.2 V, depending on the layer, so only the mean of many is a prediction. A state's shares are as the DFT code divides it among the atoms, and another division would give other shares.", "zero_of_the_shifts": "The blank only adds HfO₂ to HfO₂, which should shift nothing, yet its vacuum step lies 0.21 ± 0.05 V from that of the stack with no layer, for an unknown cause. So the zero of these shifts is unsure by about that much, and those from the blank were mostly more negative than the measured ones.", "threshold_shift_of_all_cells_V": {"mean": -0.477, "standard_error": 0.083, "cells": 128, "mean_from_the_stack_with_no_layer": -0.264}, "r2SCAN": {"vacuum_step_hafnia_less_silica_eV": -1.793, "slab_gap_eV": 2.822, "highest_filled_state_shares": {"Si": 0.06, "O": 0.92, "Hf": 0.0, "In": 0.0, "Li": 0.02}, "lowest_empty_state_shares": {"Si": 0.01, "O": 0.46, "Hf": 0.44, "In": 0.09, "Li": 0.0}, "threshold_shift_V": 1.127, "largest_force_left_eV_per_angstrom": 0.059, "dopants": {"In": {"effective_coordination_number": 4.09, "oxygen_bond_angstrom": 2.067, "share_of_its_oxygens_on_Si": 0.56, "share_of_its_oxygens_on_Hf": 0.44}, "Li": {"effective_coordination_number": 3.1, "oxygen_bond_angstrom": 1.863, "share_of_its_oxygens_on_Si": 0.43, "share_of_its_oxygens_on_Hf": 0.86}}, "Si_O_Si_bridges": 40, "oxygens_on_one_Si": 16, "O_O_bonds": 0}, "structure_from_the_learned_potentials": {"cell_angstrom": [10.5, 10.5, 27.0], "elements": "Si O Si O O O O O O Si O O Si O O O Si O O O Si O O O Si O O O O O Si O Si Si Si Si Si Si O O O O O Si Si O O O Si O O Si O Si Si O O Si O Si O O O O Si O O O O O Si O O O O Hf O O O O Hf O O Hf O Hf Hf O O O O O Hf O Hf O Hf O Hf Hf Hf O Hf O Hf O Hf O Hf O O Hf O O Hf O Hf O O O O O O Hf Hf Hf Hf O O O O Hf O O O O O O O O O Hf O O In Li Li In O O O O", "tags": "11010110011110111000000011111010111100011100100100101001100110111001000112222112122212121111211211121212221122211211221112111221122222221111221211111111", "positions_angstrom": [[9.423, 0.469, 11.812], [5.564, 9.429, 17.042], [9.562, 9.841, 6.379], [9.576, 5.716, 12.647], [8.583, 8.67, 5.771], [8.298, 1.637, 11.886], [2.433, 2.536, 12.417], [3.155, 3.699, 7.934], [9.185, 4.072, 5.674], [2.61, 5.962, 11.142], [2.938, 0.789, 9.366], [1.042, 5.802, 10.747], [7.83, 7.284, 9.368], [2.905, 9.26, 7.667], [3.961, 9.114, 10.039], [7.394, 5.759, 9.109], [2.63, 9.715, 9.209], [1.441, 1.63, 7.37], [7.373, 2.01, 5.854], [2.531, 6.176, 7.384], [7.741, 3.559, 6.305], [5.068, 5.57, 7.664], [2.299, 7.861, 5.443], [6.284, 1.317, 8.125], [1.189, 2.472, 11.307], [2.881, 5.055, 12.485], [9.434, 7.583, 9.483], [2.987, 7.409, 11.656], [7.677, 7.93, 13.32], [8.574, 0.166, 7.396], [6.524, 7.596, 12.254], [7.752, 3.458, 7.961], [3.768, 8.839, 11.705], [7.881, 4.256, 9.37], [2.52, 3.811, 13.451], [6.828, 2.314, 11.601], [7.122, 0.737, 6.869], [2.515, 6.272, 5.766], [0.587, 4.054, 7.39], [0.399, 1.106, 11.54], [6.268, 3.163, 12.879], [3.467, 5.54, 9.82], [2.121, 0.061, 5.466], [1.067, 1.28, 5.801], [10.242, 5.016, 11.297], [4.037, 5.784, 5.29], [10.129, 0.573, 5.466], [1.196, 9.129, 9.677], [3.575, 5.255, 8.218], [0.416, 9.106, 6.891], [5.769, 1.186, 11.253], [7.108, 8.424, 6.47], [9.334, 4.542, 10.056], [5.492, 5.781, 6.103], [1.964, 9.177, 6.341], [9.263, 9.965, 10.537], [2.977, 9.989, 12.374], [1.657, 3.068, 8.106], [7.347, 8.009, 8.029], [1.937, 8.396, 15.752], [7.094, 7.722, 10.734], [6.373, 9.893, 6.31], [9.3, 8.789, 17.306], [0.725, 8.416, 14.749], [10.275, 8.694, 10.336], [0.985, 2.749, 5.092], [1.237, 5.369, 5.218], [6.994, 3.425, 10.418], [6.233, 7.219, 5.837], [6.572, 4.59, 5.777], [0.334, 4.105, 5.789], [1.193, 3.936, 14.438], [2.57, 6.876, 16.116], [2.402, 8.19, 20.088], [0.639, 3.256, 21.903], [4.151, 7.076, 20.374], [5.896, 5.669, 19.889], [0.542, 1.621, 18.189], [4.129, 1.511, 18.091], [7.655, 0.449, 21.84], [6.041, 0.731, 17.58], [4.147, 3.26, 21.901], [0.645, 0.447, 21.846], [4.144, 1.825, 20.376], [5.98, 6.085, 12.633], [0.651, 7.073, 20.381], [6.03, 5.544, 17.809], [7.642, 3.259, 21.899], [5.773, 2.32, 16.211], [0.039, 8.086, 11.803], [3.354, 9.018, 15.18], [0.226, 3.623, 11.974], [9.393, 4.409, 21.476], [9.369, 2.606, 14.735], [4.561, 7.89, 16.351], [2.389, 0.413, 19.891], [9.344, 0.217, 17.599], [1.984, 3.898, 17.032], [7.867, 2.872, 16.271], [2.393, 4.408, 21.476], [3.84, 2.959, 16.494], [5.894, 2.94, 20.081], [9.377, 6.849, 17.311], [4.143, 5.7, 21.842], [0.641, 1.822, 20.374], [4.157, 8.508, 21.903], [9.658, 8.087, 13.514], [0.674, 6.615, 18.189], [5.896, 4.41, 21.47], [7.65, 8.509, 21.901], [5.901, 8.193, 20.079], [9.578, 4.645, 14.434], [9.457, 6.492, 15.314], [9.394, 5.669, 19.895], [2.449, 5.678, 17.78], [7.534, 4.418, 14.869], [9.404, 9.661, 21.472], [9.404, 8.19, 20.088], [2.487, 1.576, 15.891], [7.8, 0.694, 16.204], [7.773, 1.591, 18.304], [0.655, 8.506, 21.908], [9.709, 4.083, 16.586], [5.79, 4.704, 13.944], [0.59, 2.586, 16.12], [7.646, 1.825, 20.37], [5.904, 9.658, 21.471], [1.757, 9.079, 17.215], [7.563, 6.857, 18.185], [5.898, 0.416, 19.889], [7.642, 5.701, 21.848], [7.65, 7.076, 20.375], [4.147, 0.449, 21.844], [2.392, 2.937, 20.091], [9.399, 0.416, 19.884], [2.387, 5.664, 19.893], [4.193, 7.007, 18.17], [10.423, 0.678, 16.034], [4.27, 4.469, 17.746], [5.251, 8.579, 12.344], [0.645, 5.698, 21.853], [2.402, 9.658, 21.476], [7.236, 4.114, 17.652], [9.393, 2.943, 20.083], [4.964, 0.747, 9.498], [9.07, 0.674, 14.677], [2.883, 0.077, 14.005], [2.27, 0.422, 17.741], [1.396, 2.931, 9.747], [3.854, 3.805, 14.5], [5.565, 6.236, 15.827], [9.413, 10.117, 13.202]]}, "structure_after_r2SCAN": {"cell_angstrom": [10.5, 10.5, 27.0], "elements": "Si O Si O O O O O O Si O O Si O O O Si O O O Si O O O Si O O O O O Si O Si Si Si Si Si Si O O O O O Si Si O O O Si O O Si O Si Si O O Si O Si O O O O Si O O O O O Si O O O O Hf O O O O Hf O O Hf O Hf Hf O O O O O Hf O Hf O Hf O Hf Hf Hf O Hf O Hf O Hf O Hf O O Hf O O Hf O Hf O O O O O O Hf Hf Hf Hf O O O O Hf O O O O O O O O O Hf O O In Li Li In O O O O", "tags": "11010110011110111000000011111010111100011100100100101001100110111001000112222112122212121111211211121212221122211211221112111221122222221111221211111111", "positions_angstrom": [[9.579, 0.375, 11.691], [5.908, 9.251, 16.662], [9.562, 9.841, 6.379], [9.623, 5.702, 12.439], [8.583, 8.67, 5.771], [8.496, 1.571, 11.776], [2.617, 2.584, 12.216], [3.155, 3.699, 7.934], [9.185, 4.072, 5.674], [2.704, 6.008, 11.086], [2.984, 0.767, 9.392], [1.167, 5.717, 10.654], [7.91, 7.278, 9.324], [2.905, 9.26, 7.667], [4.096, 9.072, 9.967], [7.426, 5.748, 9.202], [2.715, 9.69, 9.207], [1.441, 1.63, 7.37], [7.373, 2.01, 5.854], [2.531, 6.176, 7.384], [7.741, 3.559, 6.305], [5.068, 5.57, 7.664], [2.299, 7.861, 5.443], [6.284, 1.317, 8.125], [1.274, 2.447, 11.27], [3.087, 5.119, 12.4], [9.526, 7.53, 9.324], [2.973, 7.48, 11.593], [7.767, 7.818, 13.322], [8.574, 0.166, 7.396], [6.685, 7.516, 12.172], [7.752, 3.458, 7.961], [3.909, 8.819, 11.641], [7.92, 4.23, 9.362], [2.823, 3.807, 13.28], [6.996, 2.167, 11.528], [7.122, 0.737, 6.869], [2.515, 6.272, 5.766], [0.587, 4.054, 7.39], [0.556, 1.059, 11.552], [6.438, 2.953, 12.824], [3.582, 5.579, 9.799], [2.121, 0.061, 5.466], [1.067, 1.28, 5.801], [10.329, 4.975, 11.146], [4.037, 5.784, 5.29], [10.129, 0.573, 5.466], [1.319, 9.037, 9.648], [3.575, 5.255, 8.218], [0.416, 9.106, 6.891], [6.008, 0.972, 11.192], [7.108, 8.424, 6.47], [9.434, 4.459, 9.928], [5.492, 5.781, 6.103], [1.964, 9.177, 6.341], [9.436, 9.946, 10.368], [3.24, 10.076, 12.249], [1.657, 3.068, 8.106], [7.347, 8.009, 8.029], [2.224, 8.265, 15.423], [7.29, 7.837, 10.702], [6.373, 9.893, 6.31], [9.669, 8.553, 16.895], [1.006, 8.268, 14.434], [10.37, 8.616, 10.205], [0.985, 2.749, 5.092], [1.237, 5.369, 5.218], [7.088, 3.345, 10.405], [6.233, 7.219, 5.837], [6.572, 4.59, 5.777], [0.334, 4.105, 5.789], [1.52, 3.887, 14.265], [2.922, 6.75, 15.719], [2.821, 8.039, 19.674], [1.058, 3.106, 21.489], [4.57, 6.926, 19.96], [6.315, 5.519, 19.475], [0.954, 1.469, 17.819], [4.521, 1.327, 17.714], [8.074, 0.299, 21.426], [6.444, 0.534, 17.197], [4.566, 3.11, 21.487], [1.064, 0.297, 21.431], [4.563, 1.675, 19.962], [6.251, 5.935, 12.334], [1.07, 6.923, 19.967], [6.418, 5.428, 17.41], [8.061, 3.108, 21.485], [6.153, 2.145, 15.875], [0.095, 7.963, 11.647], [3.626, 8.969, 14.908], [0.277, 3.609, 11.959], [9.812, 4.258, 21.062], [9.739, 2.432, 14.492], [4.905, 7.764, 15.909], [2.808, 0.262, 19.477], [9.734, -0.025, 17.21], [2.38, 3.716, 16.764], [8.215, 2.704, 15.941], [2.811, 4.258, 21.062], [4.225, 2.792, 16.177], [6.313, 2.79, 19.667], [9.769, 6.594, 16.985], [4.562, 5.549, 21.428], [1.059, 1.672, 19.96], [4.576, 8.358, 21.489], [9.789, 7.934, 13.381], [1.096, 6.454, 17.802], [6.314, 4.259, 21.056], [8.069, 8.358, 21.486], [6.32, 8.042, 19.665], [9.922, 4.47, 14.104], [9.808, 6.323, 15.002], [9.812, 5.518, 19.481], [2.859, 5.534, 17.384], [7.904, 4.266, 14.551], [9.822, 9.511, 21.058], [9.823, 8.04, 19.673], [2.852, 1.446, 15.509], [8.159, 0.454, 15.868], [8.18, 1.462, 17.9], [1.074, 8.355, 21.494], [10.065, 3.976, 16.283], [6.12, 4.635, 13.726], [0.947, 2.455, 15.857], [8.065, 1.674, 19.956], [6.322, 9.508, 21.057], [2.014, 8.909, 16.907], [7.942, 6.719, 17.808], [6.317, 0.266, 19.475], [8.06, 5.551, 21.434], [8.069, 6.925, 19.961], [4.566, 0.299, 21.43], [2.811, 2.786, 19.677], [9.818, 0.265, 19.47], [2.806, 5.514, 19.479], [4.592, 6.88, 17.742], [10.822, 0.5, 15.699], [4.678, 4.332, 17.365], [5.333, 8.388, 12.328], [1.064, 5.547, 21.439], [2.821, 9.508, 21.062], [7.61, 3.995, 17.289], [9.812, 2.793, 19.668], [5.011, 0.702, 9.511], [9.427, 0.552, 14.434], [3.176, 0.133, 13.899], [2.662, 0.242, 17.329], [1.387, 2.924, 9.724], [4.172, 3.735, 14.263], [5.909, 6.073, 15.422], [9.52, 9.956, 13.023]]}, "run_times": ["melt and quench of 2 cells with the learned potential PET-MAD, 64 runs (152 atoms): 3,425 to 6,943 s each on 4 vCPUs (AMD EPYC, Intel Xeon).", "r²SCAN relaxation, 128 runs (152 atoms): 103 to 882 s each on 16 vCPUs (AMD EPYC, Intel Xeon).", "HSE06 single point, 4 runs (152 atoms): 341 to 690 s each on 16 vCPUs (AMD EPYC, Intel Xeon)."]}